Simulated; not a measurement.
{"film": "amorphous In–Ga oxide (In:Ga = 1:1)", "defect": "an oxygen vacancy", "method": "Plane-wave PAW DFT in VASP 6.6.1, with the potentials In_d, Ga_d_GW, Zn, O and H, at 450 eV, in a periodic amorphous cell of about 72 metal atoms, made self-consistent at the one k-point (¼, ¼, ¼). Each run begins with a rough one in PBEsol, which in a charged cell gives a BRMIX warning, as it starts from neutral atoms. Every run is a single point at a structure that r²SCAN relaxed in our DFT code, in a cell that a learned potential had quenched. A defect's structure is a minimum from a search about one site. It needn't be the lowest there, nor its charge the stable one. The cell has one defect for about 100 O, and a uniform background cancels any charge. Its O are matched to the perfect film's by the least movement, which also names any vacant site, and a distance from the defect is from the nearest of that site and its H. r²SCAN and LAK are meta-GGAs, and HSE06 is a screened hybrid. A quadrupole coupling, as NMR sees it, is C_Q = eQV_zz/h, where V_zz is the largest principal value in size of the electric field gradient at the nucleus, with the atoms at rest and no spin. η is that tensor's asymmetry, from 0 to 1, and near 1 the sign of C_Q means little. Q is 2.85783 for ²H, −25.58 for ¹⁷O, 772 for ¹¹⁵In, 107 for ⁷¹Ga and 122 for ⁶⁷Zn, in mb (Pyykkö, Mol. Phys. 116, 1328, 2018), the last good to 8%. The cores are frozen, so their polarisation is left out. The atoms described are any H, any hydroxyl's O, the nearest metal to any H on metal and, where electrons are trapped, the nearby metal or pair of metals whose spheres gain most s electrons in r²SCAN. Beside an H, those must also match the metals that hold the electrons in our DFT code. If that leaves no O or no metal, the most changed one is added, which is that within 4 Å whose 1s level the defect moves most, up or down. In, Ga and Zn count as bonded to O within 2.65, 2.35 and 2.5 Å, and to H within 2.45, 2.2 and 2.25, and H to O within 1.3.", "film's_making": "The film is modelled by 8 cubic, periodic and stoichiometric cells of 180 atoms, with no surface and no hydrogen of their own. A learned potential cooled each from a melt, at 10 K/ps from 1,900 to 700 K, at no pressure. r²SCAN relaxed the cells to zero pressure, though a cube keeps a shear stress of about 1 GPa, and aged them: it put a vacancy (neutral, and +2) or a proton at each O, or a hydride beside each metal atom, relaxed, undid that and relaxed again, and kept any form that was over 0.04 eV lower with no O–O or metal–metal bond. A wider search can still find lower ones. A sputtered or ALD film isn't made so, and its structure may differ.", "known_errors": "Against PySCF's r²SCAN with all electrons in 11 small molecules, the gradients at In, Ga and Zn were on average 10 to 12% too small with the usual potentials, and 2 to 4% with semicore ones, which free the next s and p shells. With either they were about 4% too small at O, and 3% too large at H. In four cells of amorphous InGaZnO₄, semicore potentials raised In's by 10%, Ga's by 9% and Zn's by 4%. No value here is corrected for that. In five defects' cells with the usual potentials, a cutoff of 600 eV or four k-points moved an element's in r²SCAN by under 1% on average. No larger cell was tried, and no second code has repeated a film.", "lab_check": "Against seven measured couplings of Zn, Ga and O in crystalline oxides and hydroxides, r²SCAN's median miss was 20%, which misses our bar of 15%, LAK's 20% and HSE06's 18%. r²SCAN's were 20 to 26% too small at three Ga, 43% at the one Zn, and up to 17% too large at three O. With semicore potentials, which we tried afterwards, its median miss was 18%. We found none at In or H, or in a film.", "series": "Quadrupole couplings: oxygen vacancies in amorphous In–Ga oxide (In:Ga = 1:1)", "cell": {"name": "cell 8, site 73", "atoms_with_no_defect": "In36 Ga36 O108", "side_Å": 13.16, "film's_density_g/cm³": 6.02}, "charge": "+2", "metals_about_the_vacant_site_in_the_perfect_film": "In2Ga", "atoms_within_4_Å_of_the_defect_or_described_below,_by_their_numbers_in_this_cell,_xyz_in_Å": "the vacant site: 0.00 0.00 0.00; In 16: 1.28 -1.15 -1.53; In 12: -2.24 -0.43 -0.68; O 106: 1.24 -2.28 0.21; O 161: -0.87 -1.23 -2.14; O 162: -2.60 0.53 1.10; O 89: -1.82 -2.47 0.19; O 96: -2.00 1.58 -1.88; O 166: 2.39 -0.22 2.11; O 176: -0.22 3.19 0.82; O 95: 2.95 0.05 -1.49; O 121: 2.35 2.31 0.34; Ga 62: 0.91 0.15 3.20; O 170: -0.81 0.77 3.20; In 5: -0.31 -2.96 1.63; O 99: 0.31 -1.66 3.09; In 2: -1.64 2.36 2.17; In 35: -1.39 3.36 -0.89; Ga 64: 2.84 1.52 1.92; Ga 46: 3.22 1.79 -1.20; In 8: 3.17 -1.98 1.11", "about_this_form": ["A wider search in r²SCAN has since found a lower form at this site and charge."], "nuclei": [{"nucleus": "¹⁷O of atom 161", "is": "the most changed O within 4 Å", "neighbours_(and_how_many_O_each_metal_has)": "Ga at 2.01 Å (5 O), In at 2.16 Å (5 O), In at 2.24 Å (4 O), In at 2.34 Å (6 O)", "from_the_defect_Å": 2.62, "in_the_perfect_film": "Ga at 1.89 Å (5 O), In at 2.16 Å (6 O), In at 2.20 Å (6 O), In at 2.37 Å (5 O)", "moved_from_there_Å": 0.19, "in_the_perfect_film_in_r²SCAN": {"C_Q_MHz": -2.3, "η": 0.38}, "C_Q_MHz": {"r²SCAN": -3.0, "LAK": -2.98, "HSE06": -3.03}, "η": {"r²SCAN": 0.86, "LAK": 0.77, "HSE06": 0.9}}, {"nucleus": "¹¹⁵In of atom 12", "is": "the most changed metal within 4 Å", "neighbours": "O at 2.05, 2.08, 2.16, 2.26 and 2.35 Å; nearest metal In at 3.18 Å", "from_the_defect_Å": 2.38, "in_the_perfect_film": "O at 2.08, 2.16, 2.16, 2.17, 2.33 and 2.38 Å; nearest metal In at 3.25 Å", "moved_from_there_Å": 0.21, "in_the_perfect_film_in_r²SCAN": {"C_Q_MHz": 283, "η": 0.43}, "C_Q_MHz": {"r²SCAN": -248, "LAK": -245, "HSE06": -263}, "η": {"r²SCAN": 0.9, "LAK": 0.9, "HSE06": 0.89}}], "other_atoms_within_4_Å": {"columns": "the atom (and its neighbours), its distance from the defect in Å, C_Q in MHz in the perfect film in r²SCAN, the same here in r²SCAN, LAK and HSE06, and η here in r²SCAN", "rows": ["In 16 (4 O, was 5 O) 2.30 -260 298 291 312 0.25", "O 106 (In3) 2.61 3.56 4.95 4.50 5.26 0.56", "O 162 (In2Ga) 2.87 5.55 6.49 6.03 6.76 0.44", "O 89 (In4) 3.07 -1.62 -1.75 -1.63 -1.87 0.85", "O 96 (In3Ga) 3.16 1.46 1.27 -1.22 1.40 0.89", "O 166 (InGa2) 3.20 4.05 4.41 3.97 4.68 0.29", "O 176 (In3) 3.30 6.02 5.70 5.23 5.99 0.58", "O 95 (InGa2) 3.31 5.82 6.27 5.86 6.48 0.62", "O 121 (InGa2) 3.32 5.22 5.43 5.10 5.58 0.44", "Ga 62 (5 O, was 4 O) 3.33 -16.0 28.8 28.8 29.7 0.58", "O 170 (InGa2) 3.39 6.01 6.32 5.93 6.53 0.33", "In 5 (5 O) 3.40 -159 91 91 96 0.52", "O 99 (In2Ga) 3.52 4.15 4.93 4.66 5.08 0.88", "In 2 (6 O) 3.60 179 174 175 184 0.88", "In 35 (5 O) 3.74 -151 133 131 140 0.87", "Ga 64 (4 O) 3.75 17.4 -14.2 -14.1 -14.8 0.72", "Ga 46 (4 O) 3.88 -18.9 -17.2 -17.2 -17.9 0.87", "In 8 (6 O) 3.90 -205 -129 -127 -135 0.73"]}, "run_times": ["r²SCAN ground state, with core levels and field gradients, in VASP, 2 runs (179 to 180 atoms): 695 to 702 s each on 16 vCPUs (AMD EPYC, Intel Xeon).", "LAK ground state, with core levels and field gradients, in VASP (179 atoms): 993 s on 16 vCPUs (AMD EPYC).", "HSE06 ground state, with core levels and field gradients, in VASP (179 atoms): 3,599 s on 16 vCPUs (AMD EPYC)."]}